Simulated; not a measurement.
{"material": "amorphous Si₃₇In₁₂Te₅₁", "family": "infrared chalcogenide glasses", "design": {"base": "Te", "second": "Si", "second_percent": 37, "third": "In", "third_percent": 12, "fourth": null, "fourth_percent": 0}, "nominal_atomic_percent": {"In": 12.0, "Si": 37.0, "Te": 51.0}, "method": "One cell of this glass, which learned potentials quenched from the melt and DFT then relaxed. One cell's values scatter about the glass's. The melts were cooled under a load, which was chosen to bring six trial glasses near their measured densities. So fast a quench leaves more disorder than a real glass has, and the composition may really crystallise or unmix. VASP then calculated the cells in r²SCAN+rVV10 at one k-point, without spin. A cell counts as relaxed if no force is over 0.15 eV/Å. A learned potential proposes how the ions follow a strain or a field, and directions in which it slides are pinned. That can leave one cell's modulus a fifth too high. The moduli are Voigt's averages, an upper bound. Neighbours are counted within 0.4 Å of the sum of their covalent radii but not across four-membered rings, and their means are over the atoms. The mean bond length averages each kind of bond's median. The formation energy is from the elements' crystals and molecules, whose runs had their own cutoff and k-meshes, with no correction. The electrons' responses are plain r²SCAN's. The spectrum is of independent electrons on a finer mesh, with the empty bands raised by HSE06's shift. Tauc's line is fitted where α is 100,000 to 400,000 per cm. The index is at 1550 nm, from that spectrum alone. The index leaves out the defects' absorption, below the Tauc gap or under 0.25 eV in r²SCAN. A nearly gapless cell's index can be a fifth from the others'.", "check_against_measurements": {"summary": "Against measurements on chalcogenide films and glasses, this method's mean error, and its root-mean-square error in a change, were: density 3% low and 4% (32 cases, and 1 with no value); Young's modulus 14% low and 20% (32 cases); index 7% high and 11% (18 cases); dielectric constant κ 4% high and 24% (8 cases, and 2 with no value); Tauc gap 22% low and 29% (27 cases). Over amorphous materials of all sorts, they were 1% high and 2% for 50 bond lengths, and 1% high and 13% for 53 coordination numbers. Between like materials the Tauc gap did no better than predicting no change. There were too few cases to judge dielectric constant κ. No formation energy or thermal conductivity was compared.", "properties": {"density": {"bar": "met", "least_change_taken_as_resolved": "10%"}, "Young's modulus": {"bar": "missed, with an error in a change of 20%, against a bar of 13% and 44% for predicting no change", "least_change_taken_as_resolved": "22%"}, "refractive index": {"bar": "missed, with an error in a change of 11%, against a bar of 3.5% and 22% for predicting no change", "least_change_taken_as_resolved": "13%"}, "mean bond length": {"bar": "missed, with an error in a change of 2.7% among films, against a bar of 2% and 22% for predicting no change", "least_change_taken_as_resolved": "4%"}, "mean coordination number": {"bar": "missed, with an error in a change of 13% (15% among films), against a bar of 10% and 69% for predicting no change", "least_change_taken_as_resolved": "17%"}}, "failed": {"Tauc gap, between like materials": "an error in a change of 29%, against a bar of 9% and 24% for predicting no change"}}, "atoms_in_the_cell": {"In": 12, "Si": 37, "Te": 51}, "density_g_per_cm3": 4.626, "youngs_modulus_gpa": 27.95, "mean_coordination": 2.98, "mean_bond_length_angstrom": 2.597, "formation_energy_ev_per_atom": -0.018, "static_dielectric_constant": 20.341, "refractive_index": 3.542, "tauc_gap_ev": 0.868, "bulk_modulus_gpa": 20.63, "shear_modulus_gpa": 10.968, "electronic_dielectric_constant": 13.26, "hse06_gap_between_levels_at_gamma_ev": 0.667, "failures": [], "structure_from_the_learned_potential": {"cubic_cell_side_angstrom": 14.733, "positions_angstrom": {"In": [[1.097, 10.275, 14.619], [6.455, 2.605, 6.768], [9.743, 9.812, 9.426], [11.504, 14.587, 9.833], [4.839, 0.759, 10.264], [11.799, 13.591, 12.906], [1.714, 14.457, 8.728], [5.88, 2.798, 2.532], [7.541, 12.612, 2.22], [9.427, 13.247, 6.155], [6.788, 6.196, 4.611], [13.538, 13.141, 5.216]], "Si": [[2.95, 10.188, 8.806], [14.732, 8.987, 3.361], [13.152, 3.439, 11.354], [7.546, 12.793, 9.229], [2.169, 10.855, 10.884], [11.159, 13.765, 2.134], [8.088, 9.981, 11.447], [13.813, 10.624, 9.084], [2.136, 3.075, 10.801], [3.478, 6.012, 6.297], [1.407, 9.187, 7.343], [14.23, 6.702, 3.959], [11.921, 4.059, 2.013], [7.826, 3.707, 0.921], [9.906, 7.549, 6.132], [7.023, 3.67, 13.42], [7.564, 7.144, 13.643], [5.719, 9.501, 11.453], [13.398, 6.963, 9.817], [12.974, 2.245, 3.145], [11.522, 5.732, 8.967], [13.585, 6.918, 6.182], [0.217, 7.266, 8.014], [4.427, 1.858, 13.665], [13.348, 4.431, 0.205], [10.617, 5.644, 5.052], [12.855, 2.605, 13.537], [9.965, 2.774, 1.386], [12.813, 9.955, 2.297], [3.203, 4.847, 4.301], [0.969, 4.861, 3.462], [5.23, 13.033, 9.5], [13.264, 0.201, 1.894], [9.88, 0.879, 2.867], [13.997, 5.585, 11.621], [3.98, 13.309, 1.156], [12.02, 6.095, 3.225]], "Te": [[11.328, 1.362, 4.879], [8.164, 6.196, 1.196], [14.219, 0.581, 14.252], [12.005, 8.923, 6.193], [4.191, 3.282, 9.336], [12.795, 6.535, 13.62], [3.736, 1.182, 1.236], [11.431, 11.766, 3.82], [6.729, 1.194, 12.714], [2.56, 0.942, 12.201], [8.075, 5.38, 11.901], [2.065, 8.824, 2.004], [3.834, 12.196, 7.527], [11.545, 11.846, 8.477], [5.804, 5.682, 7.191], [9.279, 6.919, 8.553], [13.103, 10.837, 14.704], [1.714, 5.219, 7.907], [2.034, 12.896, 14.396], [7.764, 10.961, 7.548], [10.415, 1.927, 13.706], [4.441, 11.856, 11.694], [1.067, 4.449, 0.956], [5.998, 12.666, 14.676], [0.204, 12.43, 10.766], [8.549, 0.283, 8.632], [1.749, 8.863, 12.263], [8.738, 4.08, 4.528], [7.544, 0.372, 3.665], [3.888, 12.826, 3.628], [0.126, 2.823, 4.706], [1.747, 5.247, 12.016], [12.53, 9.094, 10.815], [14.708, 2.383, 9.664], [3.163, 8.373, 5.611], [5.183, 8.064, 13.487], [11.127, 8.09, 1.921], [10.939, 3.554, 10.156], [4.796, 5.894, 2.66], [9.207, 9.031, 13.499], [12.352, 4.71, 6.746], [8.372, 12.504, 11.623], [9.829, 12.407, 0.506], [6.001, 11.051, 3.935], [0.451, 10.62, 5.425], [8.146, 8.636, 4.785], [13.714, 14.672, 7.446], [4.593, 4.354, 13.696], [0.385, 13.639, 2.971], [4.769, 8.5, 9.321], [4.022, 2.487, 4.741]]}}, "structure_relaxed_by_dft": {"cubic_cell_side_angstrom": 14.742, "positions_angstrom": {"In": [[1.089, 10.199, 14.555], [6.362, 2.759, 6.923], [9.75, 9.755, 9.581], [11.344, 14.517, 9.895], [5.109, 1.05, 10.066], [11.946, 13.412, 12.746], [1.626, 14.514, 8.71], [5.967, 2.667, 2.453], [7.623, 12.48, 2.174], [9.331, 13.067, 6.138], [6.807, 6.263, 4.521], [13.429, 13.174, 5.292]], "Si": [[2.978, 10.288, 8.796], [0.011, 8.978, 3.443], [13.113, 3.316, 11.325], [7.45, 12.789, 9.207], [2.13, 11.055, 10.812], [11.189, 13.81, 2.09], [7.911, 9.871, 11.475], [13.725, 10.585, 9.114], [2.188, 3.153, 10.822], [3.468, 6.063, 6.282], [1.485, 9.212, 7.315], [14.244, 6.702, 4.115], [11.971, 4.041, 2.079], [7.926, 3.678, 0.926], [9.812, 7.722, 6.035], [7.164, 3.65, 13.422], [7.738, 6.991, 13.617], [5.507, 9.564, 11.707], [13.31, 6.973, 9.826], [13.003, 2.235, 3.222], [11.227, 5.783, 9.352], [13.532, 6.962, 6.32], [0.195, 7.407, 8.12], [4.505, 1.821, 13.573], [13.392, 4.428, 0.263], [10.572, 5.719, 5.151], [12.943, 2.602, 13.584], [10.042, 2.745, 1.421], [12.858, 9.956, 2.333], [3.242, 4.861, 4.292], [0.953, 4.874, 3.578], [5.126, 13.205, 9.392], [13.306, 0.228, 1.918], [9.89, 0.867, 2.897], [13.888, 5.507, 11.593], [4.048, 13.182, 1.114], [12.053, 6.069, 3.333]], "Te": [[11.323, 1.336, 4.934], [8.318, 6.134, 1.224], [14.24, 0.537, 14.269], [11.98, 8.993, 6.075], [4.286, 3.682, 9.519], [12.839, 6.522, 13.675], [3.84, 1.068, 1.148], [11.364, 11.79, 3.767], [6.862, 1.178, 12.722], [2.711, 0.911, 11.979], [8.449, 5.226, 11.916], [1.993, 8.709, 1.959], [3.741, 12.309, 7.436], [11.459, 11.767, 8.49], [5.834, 5.838, 7.132], [9.145, 7.137, 8.402], [13.118, 10.88, 0.006], [1.635, 5.302, 7.85], [1.978, 12.877, 14.517], [7.7, 10.911, 7.583], [10.498, 2.004, 13.743], [4.192, 12.366, 11.558], [1.081, 4.424, 1.079], [5.997, 12.358, 14.637], [0.052, 12.5, 10.697], [8.568, 0.223, 8.527], [1.851, 8.964, 12.139], [8.724, 4.099, 4.636], [7.539, 0.294, 3.615], [4.013, 12.833, 3.617], [0.099, 2.832, 4.835], [1.582, 5.125, 12.264], [12.562, 9.116, 10.981], [0.047, 2.467, 9.619], [3.178, 8.406, 5.538], [5.331, 7.649, 13.467], [11.311, 8.003, 1.845], [11.016, 2.857, 10.048], [4.808, 5.896, 2.6], [9.15, 9.072, 13.563], [12.175, 4.868, 7.008], [8.291, 12.449, 11.57], [9.834, 12.693, 0.323], [6.038, 10.973, 3.967], [0.492, 10.688, 5.431], [8.259, 8.659, 4.309], [13.535, 0.006, 7.521], [4.709, 4.349, 13.662], [0.351, 13.645, 3.069], [4.814, 8.641, 9.359], [4.139, 2.522, 4.721]]}}, "run_times": ["melt and quench on a learned NEP in LAMMPS, and an anneal on PET-MAD-S 1.6, 6 runs (100 atoms): 876 to 1,242 s each on 4 vCPUs (AMD EPYC, Intel Xeon).", "r²SCAN+rVV10 relaxation in VASP, 6 runs (100 atoms): 596 to 2,124 s each on 16 vCPUs (AMD EPYC, Intel Xeon).", "r²SCAN response to a field in VASP, 4 runs (100 atoms): 1,727 to 4,227 s each on 16 vCPUs (AMD EPYC, Intel Xeon).", "r²SCAN+rVV10 force constants in VASP, 4 runs (100 atoms): 469 to 730 s each on 16 vCPUs (AMD EPYC, Intel Xeon).", "r²SCAN+rVV10 elastic constants in VASP, 6 runs (100 atoms): 779 to 1,637 s each on 16 vCPUs (AMD EPYC, Intel Xeon).", "HSE06 levels in VASP, 4 runs (100 atoms): 130 to 316 s each on 16 vCPUs (AMD EPYC, Intel Xeon).", "r²SCAN optical spectrum in VASP, 4 runs (100 atoms): 550 to 737 s each on 16 vCPUs (AMD EPYC, Intel Xeon)."]}